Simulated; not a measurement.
{"formula": "BaSrMgSbP", "space_group": "Cmc2_1", "property": "spontaneous polarisation and its reversal", "method": {"name": "r²SCAN+rVV10, with a search for a non-polar structure from which the Berry phase could be followed, at 0 K", "program": "The DFT code, with our own scripts for that search", "known_error": "The error of these figures isn't known, since our tests against measurement counted no such run."}, "notes": ["Of two far references that were found, DFT was given only the one that a learned potential, PET-OMat, chose after relaxing each itself. No value here is the potential's.", "References were sought only in the crystal's primitive cell. An antipolar order that needs a larger cell wasn't tried, and could lie far lower, even below the crystal.", "The search can miss a real ferroelectric, as in our tests it did NaNO₂, which reverses by turning its groups.", "The values leave out spin–orbit coupling.", "The remaining notes are on the crystal's structure and ground state.", "Without spin–orbit coupling, a narrow gap in r²SCAN+rVV10 of a compound of Sb, Te, Hg or Tl can be too wide as well as too narrow."], "caution": "Some of these results are doubtful; see the notes after them.", "values": {"spontaneous_polarisation_μC_per_cm2": null, "switching_barrier_upper_bound_meV_per_atom": null, "polar_well_depth_upper_bound_meV_per_atom": null, "ideal_switching_field_upper_bound_MV_per_cm": null}, "structure": {"cell": {"a": 4.579, "b": 17.342, "c": 8.055}, "sites": [["Ba", "4a", 0, 0.2185, 0], ["Sr", "4a", 0, 0.0365, 0.3668], ["Mg", "4a", 0, 0.4062, 0.2059], ["Sb", "4a", 0, 0.4329, 0.572], ["P", "4a", 0, 0.1592, 0.6277]], "relaxed_in": "r²SCAN+rVV10", "starting_structure": "a calculated one from the Open Quantum Materials Database"}, "ground_state": {"method": "r²SCAN+rVV10", "program": "dft", "energy_above_hull_meV_per_atom": 19, "magnetic_order": "none"}, "notes_on_the_results": {"notes": ["This run failed a check, so its figures are only in these notes, as calculated, and aren't given as values. The non-polar structure that was found is so distant that, without a firm path to it, it says little of the polar well.", "No polarisation or barrier is given. The reference is a non-polar structure halfway to the reversed crystal, but it has no gap, or one under 0.15 eV, in r²SCAN+rVV10 (whose gaps are usually too narrow). Each atom is taken straight to a nearby place of its kind in the reversed copy, so routes on which a group turns far, and most on which layers slide, aren't tried.", "Relaxed with its symmetry held, the reference has space group Cmcm, and came out 105 meV per atom above the crystal.", "With its own axes and origin, it has a = 4.767 Å, b = 17.829 Å and c = 7.359 Å, with Ba at 4c (0, 0.2084, 0.25), Sr at 4a (0, 0, 0), Mg at 4c (0, 0.4038, 0.25), Sb at 4c (0, 0.5689, 0.25) and P at 4c (0, 0.8441, 0.25).", "The search found only far references, which take a large shear, or a shift of over 1.2 Å for some atom or 0.56 Å as a root mean square. A real crystal may well not switch by so long a route."]}, "run_times": {"this_property": ["The learned potential PET-OMat, screening of polarisation-switching paths (10 atoms, 2 paths): 9 s on 4 vCPUs (Intel Xeon).", "r²SCAN+rVV10 relaxation, 2 runs (10 atoms): 10 s (144 k-points, 2 steps) and 14 s (60 k-points, 7 steps) on 16 vCPUs (AMD EPYC).", "r²SCAN+rVV10 single point (10 atoms, 360 k-points): 11 s on 16 vCPUs (AMD EPYC).", "r²SCAN+rVV10 single point with band energies, 3 runs (10 atoms, 120 k-points): from 7 s (bands at 22 k-points) to 35 s (bands at 453 k-points) on 16 vCPUs (AMD EPYC), summing to 56 s.", "Together these used 25 vCPU-minutes."]}}